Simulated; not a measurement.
{"formula": "AgZnInSe3", "space_group": "Cm", "property": "point defect", "of": {"defect": "Ag on Zn's site"}, "method": {"name": "HSE06 supercell at one k-point, with the atoms held where r²SCAN+rVV10 left them after a search in PBEsol, and corrected for its size", "program": "VASP 6.6.1, with our DFT code for the band gap and the permittivities, and pydefect 0.10.1 for the correction", "known_error": "This sort of defect wasn't checked systematically, but donors' levels deeper than 0.1 eV were 0.3 eV from measured ones on average, and anion vacancies' 0.5 eV."}, "notes": ["Where Ag has a partly filled d or f shell, its levels are less sure, since its structures and spins come from semilocal functionals, and a hybrid too can misplace such a shell.", "Only the nearest neighbours are listed, so longer bonds may be left out.", "The remaining notes are on the crystal's structure and ground state.", "r²SCAN+rVV10 puts Cu's and Ag's filled d levels too high, so such a compound's gap is typically 0.6 to 1.1 eV too narrow, and can close."], "caution": "Some of these results are doubtful; see the notes after them.", "values": {"host_band_gap_eV": 0.95, "stable_charges": [0, -1], "transition_levels": [{"charges": "0/-1", "above_valence_band_eV": 0.1, "below_conduction_band_eV": 0.85}]}, "structure": {"cell": {"a": 13.861, "b": 4.132, "c": 5.985, "beta": 115.6}, "sites": [["Ag", "2a", 0, 0, 0], ["Zn", "2a", 0.3405, 0, 0.3465], ["In", "2a", 0.6696, 0, 0.6629], ["Se", "2a", 0.1792, 0, 0.9424], ["Se", "2a", 0.496, 0, 0.2661], ["Se", "2a", 0.8344, 0, 0.5642]], "relaxed_in": "r²SCAN+rVV10", "starting_structure": "a calculated one, made by putting other elements into a structure from the Materials Project or the Crystallography Open Database and relaxing it with the learned potential PET-OMat"}, "ground_state": {"method": "r²SCAN+rVV10", "program": "our DFT code", "energy_above_hull_meV_per_atom": 18, "magnetic_order": "none"}, "notes_on_the_results": {"notes": ["Charges from +1 to −3 were calculated, in a supercell of 48 atoms whose images lie 10.2 Å apart. There, at one mean-value k-point, away from Γ, VASP relaxed 15 defect structures with PBEsol, and then, with r²SCAN+rVV10, the best at each charge that the defect held. A relaxation stops, often at its first step in the second functional, once it is predicted to gain under 4 meV more in the first or 8 meV in the second, and that gain is counted. One that runs out of steps may have up to 50 meV left. The size correction (after Kumagai and Oba) uses a static permittivity of 9.7 to 10.5 by axis, from our DFT code's perturbation theory with r²SCAN. That functional gives this crystal a direct gap of only 0.42 eV, so the permittivity is a rough one, from a coarse k-mesh that avoids the points of high symmetry.", "VASP then ran HSE06 on two of the defect's structures and on the perfect cell, with the atoms held. Those are the states that were stable in r²SCAN or might become so, with any other spin that lay lowest in PBEsol but that neither of the two could hold, and the hybrid hasn't tested any other charge. The valence-band top is the perfect cell's highest level, moved by r²SCAN's step from its k-point to the true top, and the gap of 1.0 eV is HSE06's by our DFT code.", "As the Fermi level rises through the gap, the defect's charge goes from 0 to −1. (0/−1) lies 0.10 eV above the valence-band top and 0.85 eV below the conduction-band bottom. No positive state was found to be stable in the gap.", "Counting from the valence-band top, the study from r²SCAN+rVV10's energies, in the same gap, has (0/−1) at 0.26 eV.", "At a charge of −1, it has 4 Se at 2.57 to 2.63 Å, where Zn had 4 Se at 2.40 to 2.48 Å. At a charge of 0, with one unpaired electron and 45% of the atoms' spin on three Se, it has 4 Se at 2.55 to 2.64 Å, where Zn had 4 Se at 2.40 to 2.48 Å."]}, "run_times": {"this_property": ["Our DFT code, r²SCAN single point, 2 runs (6 atoms): 14 s (64 k-points) and 22 s (243 k-points) on 4 vCPUs (AMD EPYC).", "Our DFT code, r²SCAN single point with band energies (6 atoms, 144 k-points, bands at 283 k-points): 15 s on 16 vCPUs (AMD EPYC).", "Our DFT code, r²SCAN single point with band energies, 2 runs (6 atoms): 9 s (135 k-points, bands at 4 k-points) and 14 s (144 k-points, bands at 10 k-points) on 4 vCPUs (AMD EPYC).", "Our DFT code, HSE06 single point with band energies (6 atoms, 135 k-points, bands at 1 k-point): 85 s on 16 vCPUs (AMD EPYC).", "Our DFT code, HSE06 single point (6 atoms, 135 k-points): 72 s on 16 vCPUs (AMD EPYC).", "Our DFT code, r²SCAN DFPT permittivity and Born charges with their ground state (6 atoms, 48 k-points): 2.8 min on 4 vCPUs (AMD EPYC).", "Our DFT code, r²SCAN DFPT Γ-point phonons with their ground state (6 atoms, 48 k-points): 4.2 min on 16 vCPUs (AMD EPYC).", "pydefect, finite-size charge corrections, 23 runs: 2 to 4 s each on 4 vCPUs, summing to 55 s.", "Its runs, timed or not, include those on the perfect crystal, and the semilocal search for the defect's structures."]}}